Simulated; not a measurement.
{"formula": "YNi2B2C", "space_group": "I4/mmm", "property": "the elastic constants, and the bulk, shear and Young's moduli", "method": {"name": "small strains, starting from the crystal as relaxed in r²SCAN", "program": "our DFT code", "run_in": "r²SCAN", "as_run": ["Our DFT code strained the relaxed crystal, in r²SCAN."], "in_general": "The cell is strained slightly along each independent direction, its atoms are relaxed, and the elastic constants are read from the stresses, in the ground state's own method and magnetic order. The moduli are Hill's means for a dense polycrystal at 0 K. They say how a perfect crystal gives at first, and nothing of when it yields or breaks. Our DFT code, VASP or ABINIT gives the forces and stresses, and our own scripts fit the constants to them. Outside our DFT code they also relax the atoms, and they correct VASP's stress for its cutoff."}, "notes": ["Our DFT code strained the relaxed crystal, in r²SCAN."], "structure": {"cell": {"a": 3.519, "c": 10.404}, "sites": [["Y", "2a", 0, 0, 0], ["Ni", "4d", 0, 0.5, 0.25], ["B", "4e", 0, 0, 0.3565], ["C", "2b", 0, 0, 0.5]], "relaxed_in": "r²SCAN", "starting_structure": "a calculated one from the Materials Project"}, "values": {"bulk_modulus_in_GPa": 194, "shear_modulus_in_GPa": 82, "Young's_modulus_in_GPa": 215}, "notes_on_the_results": {"notes": ["Elastic constants in GPa (atoms relaxed under strains of about 2%, x along a and y in the plane of a and b): C₁₁ = 301, C₁₂ = 146, C₁₃ = 144, C₃₃ = 283, C₄₄ = 67.4, C₆₆ = 138.", "A polycrystal, by Hill's mean: bulk modulus 194 GPa, shear modulus 81.6 GPa, Young's modulus 215 GPa, Poisson's ratio 0.32."]}, "run_times": {"this_calculation": ["Our DFT code, r²SCAN relaxation in a fixed cell for the elastic constants, 4 runs (6 atoms, 19×19×19 k-mesh): from 46 s to 1.7 min (both of those: 5 steps) on 16 vCPUs (AMD EPYC), summing to 5.2 min."]}}